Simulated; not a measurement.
{"formula": "AuZnBi", "space_group": "R-3m", "property": "Mössbauer parameters", "of": {"nucleus": "197Au"}, "method": {"name": "r²SCAN+rVV10", "program": "dft", "known_error": "Those of linear gold(I) were 11 to 38% too small, and those of square-planar gold(III) up to 1.9 mm/s off, most of all where the measured one is near zero."}, "notes": ["Spin–orbit coupling is left out, which can move the gradients at and beside Au and Bi. In our tests it moved some heavy elements' by next to nothing, and Bi's in Bi₂Se₃ by over half.", "The line was fitted to shifts from −1.47 to +2.45 mm/s, so one outside that range may be further off."], "values": {"sites": {"Au": {"isomer_shift_mm_per_s": null, "quadrupole_splitting_mm_per_s": 0.24}}}, "structure": {"cell": {"a": 4.255, "c": 26.334}, "sites": [["Au", "6c", 0, 0, 0.1016], ["Zn", "6c", 0, 0, 0.1988], ["Bi", "6c", 0, 0, 0.3795]], "relaxed_in": "r²SCAN+rVV10", "starting_structure": "a calculated one from the Alexandria database"}, "ground_state": {"method": "r²SCAN+rVV10", "program": "dft", "energy_above_hull_meV_per_atom": 110, "magnetic_order": "none"}, "notes_on_the_results": {"notes": ["The parameters are for atoms at rest. Velocities are for the γ ray of 77.3 keV. The splitting has the sign of eQVzz, for the ground level's tabulated quadrupole moment Q of +547 mb (Stone, IAEA, INDC(NDS)-0833, 2021).", "At Au the isomer shift comes out as +4.33 mm/s.", "At Au, a coarser mesh of k-points changes the quadrupole splitting by 0.08 mm/s.", "So its gradient, in 10²¹ V/m², isn't given as a value: Vzz = +2.23 along c (towards a neighbouring Zn) and η = 0.", "By Löwdin's projections in the DFT code, Au's d orbitals hold 9.71 electrons, and dxy + dx²−y² − (dxz + dyz)/2 − dz² is −0.02, with z along the axis of Vzz. These counts move charge from anions to cations, so they compare only between sites with like neighbours, and to about 0.03 electron. A positive imbalance makes Vzz more positive, but uneven p orbitals, which aren't counted, often outweigh it.", "The isomer shift is against a source in Pt, from the density at the nucleus by a straight line that is fitted to the measured shifts of 12 sites. It misses those by nearly a fifth of their range, so the shift isn't given as a value."]}, "run_times": {"this_property": ["r²SCAN+rVV10 single point with electric field gradients (6 atoms, 3,200 k-points): 41 s on 4 vCPUs (Intel Xeon).", "r²SCAN+rVV10 single point with electric field gradients on a coarser k-mesh as a check (6 atoms, 1,350 k-points): 42 s on 4 vCPUs (Intel Xeon).", "r²SCAN+rVV10 single point (6 atoms, 722 k-points): 21 s on 4 vCPUs (AMD EPYC).", "Together these used 6.9 vCPU-minutes."]}}